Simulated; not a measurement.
{"title": "C₂H₅* → C₂H₅(g), at a surface N adatom on otherwise H-covered InN(0001)-2×2 with N adatoms", "sort": "desorption of a radical", "process": "epitaxy on InN from the vapour, or its doping, pretreatment or contamination", "equation": "C₂H₅* → C₂H₅(g)", "surface": "H-covered InN(0001)-2×2 with N adatoms: the face that ends in In, with one adatom over a hollow and one rest atom in each 2×2 unit. Each dangling bond bears H, except at the reacting site. The site is an adatom and the nearest rest atom (N and In), of which the first bears C₂H₅ and the second H. The step takes place at the first of those two atoms. In the equation, * marks a group on the surface.", "series": [{"series": "desorption of a radical, as the crystal changes (reaction: C₂H₅* → C₂H₅(g); face: (0001)-2×2 with N adatoms; cover of the other sites: H; other atom's group: H; at a surface N adatom)", "what_changes": "the crystal", "here": "InN"}, {"series": "desorption of a radical, as the reaction changes (crystal: InN; face: (0001)-2×2 with N adatoms; cover of the other sites: H; other atom's group: H)", "what_changes": "the reaction", "here": "C₂H₅* → C₂H₅(g), at a surface N adatom"}, {"series": "desorption of a radical, as the face changes (reaction: C₂H₅* → C₂H₅(g); crystal: InN; cover of the other sites: H; other atom's group: H)", "what_changes": "the face", "here": "(0001)-2×2 with N adatoms, at a surface N adatom"}], "method": {"slab": "The slab has 8 atomic layers, and was built at the bulk's r²SCAN+rVV10 lattice constants. Its lowest two layers are held, as is the underside's ending of H on three dangling bonds in four and BF₃ on the fourth. The top's reconstruction and cover were chosen, and weren't tested against others. For this record DFT relaxed all but the 45 held atoms of the slab's 132 (In₄₈B₃C₂H₁₉N₅₁F₉), in a periodic cell of 12.25 by 12.25 Å at 120° (1.30 nm²) that is 27.5 Å high.", "dft": "Plane-wave PAW DFT in our DFT code, with a cutoff of 570 eV (around which the plane waves fade out), a 2×2 mesh of k-points shifted from Γ by 0.5 and 0.5 of a step, Gaussian smearing of 0.02 eV and a dipole correction. Each gas is one molecule in a box, at the same cutoff. Structures were converged on r²SCAN+rVV10's own forces, to 0.03 eV/Å unless a doubt says otherwise, by our optimiser, in which a learned potential only chooses the next point. Each energy is then a single point with a search for lower electronic states, magnetic ones included. The values in HSE06-D3(BJ), rev-vdW-DF2 and RPBE are such single points on r²SCAN+rVV10's structures, and not those methods' own minima or saddles. RPBE has no dispersion term, so can put a state that dispersion binds, as it does a large adsorbed molecule, far too high.", "search": "Where a state's sites or forms were searched, that was done with the potential PET-MAD (PET-MAD-S 1.6, learned from r²SCAN without spin), with D3(BJ) added. DFT relaxed the lowest few, and its lowest is given, passing over any that were seen to have split or swapped atoms. A lower form may exist."}, "known_errors": ["Too few measurements were found to check this sort of step. Against the measured barrier to methyl's desorption from GaAs(001), whose face and coverage needn't be ours, r²SCAN+rVV10 was 0.37 eV too low (19% of its size). On the same structures the error was 0.26 eV (13%) in HSE06-D3(BJ), 0.36 eV (18%) in rev-vdW-DF2, 0.74 eV (38%) in RPBE.", "On our structures, mostly of non-metals, VASP's single points repeated 133 of r²SCAN+rVV10's barriers to 0.008 eV on average (1% of their mean size), and 159 reaction energies to 0.012 eV (1%). A finer k-mesh moved such values by under 0.01 eV on average (under 1%), and by 0.17 eV at most.", "Energies are electronic ones, extrapolated to no smearing, with no zero-point, thermal or entropy terms and no spin–orbit coupling. They hold for this slab and coverage, and the slab's size wasn't varied for this case."], "values": [{"quantity": "desorption energy", "definition": "The energy that it takes to break the N–C bond and carry the radical to the gas, with the surface relaxed before and after. No path between the two was calculated.", "eV": {"r²SCAN+rVV10": 3.7, "HSE06-D3(BJ)": 4.01, "rev-vdW-DF2": 3.9, "RPBE": 3.28}, "agreement": "The slab's 3 methods with dispersion agree on the sign, and span 0.31 eV, or 8% of r²SCAN+rVV10's value. RPBE, without dispersion, has the same sign as r²SCAN+rVV10."}], "states": {"about": "All of these are r²SCAN+rVV10's, unless a key names another method. An atom's number is its place in the cell, and a bonded neighbour is any atom within about 1.3 times the sum of the covalent radii, which at a saddle can be a mere contact. Atoms' moments are Hirshfeld's. A slab's gap and edges are those of the whole thin slab at its k-points, surface states and underside included, so they aren't the material's own. Those points omit Γ, so they can overstate even the slab's gap, and serve only to compare states. Where a molecule has no bound empty level, its LUMO is a state of its box. The dipole is the whole cell's, and is positive where its positive end is on top.", "each": [{"state": "the surface before", "formula": "In₄₈B₃C₂H₁₉N₅₁F₉", "forms_relaxed_by_dft": 2, "bonded_neighbours_Å": {"N119": "C126 1.46, In7 2.27, In10 2.29, In6 2.29", "C126": "H131 1.10, H132 1.10, N119 1.46, C127 1.52"}, "bader_charges_e": {"N119": -1.27, "C126": 0.41}, "gap_eV": {"r²SCAN+rVV10": 1.16, "HSE06-D3(BJ)": 1.77}, "band_edges_from_the_vacuum_eV": {"r²SCAN+rVV10": {"highest_filled": -5.18, "lowest_empty": -4.02}, "HSE06-D3(BJ)": {"highest_filled": -5.58, "lowest_empty": -3.81}}, "dipole_e_Å": 1.81, "positions_Å": "In6 4.00 3.69 17.31; In7 1.18 5.31 17.28; In10 4.00 6.93 17.32; N119 3.03 5.31 18.60; C126 3.00 5.31 20.06; C127 4.38 5.31 20.68; H131 2.45 6.20 20.42; H132 2.44 4.44 20.43"}, {"state": "the surface after", "formula": "In₄₈B₃N₅₁H₁₄F₉", "forms_relaxed_by_dft": 2, "bonded_neighbours_Å": {"N119": "In10 2.24, In6 2.24, In7 2.24"}, "bader_charges_e": {"N119": -1.04}, "moments_muB": {"cell": 1.0, "N119": 0.83}, "gap_eV": {"r²SCAN+rVV10": 1.14, "HSE06-D3(BJ)": 1.73}, "band_edges_from_the_vacuum_eV": {"r²SCAN+rVV10": {"highest_filled": -5.45, "lowest_empty": -4.32}, "HSE06-D3(BJ)": {"highest_filled": -5.81, "lowest_empty": -4.08}}, "dipole_e_Å": 1.61, "positions_Å": "In6 4.01 3.67 17.30; In7 1.17 5.31 17.30; In10 4.01 6.95 17.31; N119 3.07 5.31 18.50"}, {"state": "C₂H₅ in the gas", "formula": "C₂H₅", "bonded_neighbours_Å": {"C1": "H7 1.08, H6 1.08, C2 1.48"}, "bader_charges_e": {"C1": -0.07}, "moments_muB": {"molecule": 1.0, "C1": 0.74}, "homo_lumo_gap_eV": {"r²SCAN+rVV10": 3.42, "HSE06-D3(BJ)": 4.01}}]}, "run_times": ["relaxations with the learned potential PET-MAD and D3(BJ), 2 runs (125 to 132 atoms): 30 to 78 s each on 8 vCPUs (AMD EPYC, Intel Xeon).", "r²SCAN+rVV10 relaxation in our DFT code, with the learned potential PET-MAD choosing the steps, 4 runs (125 to 132 atoms): 133 to 583 s each on 16 vCPUs (AMD EPYC, Intel Xeon).", "r²SCAN+rVV10 single point in our DFT code, with a search for lower electronic states, 4 runs (125 to 132 atoms): 317 to 1,010 s each on 16 vCPUs (Intel Xeon).", "rev-vdW-DF2 single point in our DFT code, with a search for lower electronic states, 2 runs (125 to 132 atoms): 392 to 402 s each on 16 vCPUs (Intel Xeon).", "RPBE single point in our DFT code, with a search for lower electronic states, 2 runs (125 to 132 atoms): 203 to 355 s each on 16 vCPUs (AMD EPYC, Intel Xeon).", "HSE06-D3(BJ) single point in our DFT code, with a search for lower electronic states (132 atoms): 2,978 s on 16 vCPUs (Intel Xeon).", "HSE06-D3(BJ) single point in our DFT code, with a search for lower electronic states (125 atoms): 40 s on one H100.", "r²SCAN+rVV10 relaxation of a molecule in our DFT code, with the learned potential PET-MAD choosing the steps (7 atoms): 103 s on 8 vCPUs (AMD EPYC).", "r²SCAN+rVV10 single point of a molecule in our DFT code, with a search for lower electronic states (7 atoms): 28 s on 8 vCPUs (AMD EPYC).", "rev-vdW-DF2 single point of a molecule in our DFT code, with a search for lower electronic states (7 atoms): 18 s on 8 vCPUs (AMD EPYC).", "RPBE single point of a molecule in our DFT code, with a search for lower electronic states (7 atoms): 11 s on 8 vCPUs (AMD EPYC).", "HSE06-D3(BJ) single point of a molecule in our DFT code, with a search for lower electronic states (7 atoms): 13 s on 8 vCPUs (AMD EPYC).", "ωB97M-V single point of a molecule in our DFT code, with a search for lower electronic states (7 atoms): 39 s on 8 vCPUs (AMD EPYC)."]}